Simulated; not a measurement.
{"formula": "Zr2TiO6", "space_group": "P4_2/mnm", "property": "Seebeck coefficient against doping and temperature", "of": {"carriers": "holes"}, "method": {"name": "Boltzmann equation at a constant relaxation time, on r²SCAN's bands with spin–orbit coupling", "program": "The DFT code and BoltzTraP2 26.3.1", "known_error": "In our only tests with gaps over 1 eV in r²SCAN, on three oxides and TiCoSb, whose gaps reach 2.2 eV, it fell short of all 14 measured coefficients, typically by a third. Our checks add no k-points between the lines that a note describes, so a value can occasionally be off by several times what they show, above all where many bands cross near an edge, as in a supercell."}, "notes": ["Each mass is that of one parabolic band with as many holes and the same conductivity or Seebeck coefficient.", "The values without an axis are for grains of all orientations side by side.", "While one sign of carrier conducts, the coefficient depends on how the relaxation time changes with energy, and not on its length. The second set of values has scattering in proportion to the density of states, which in doped crystals missed measurements by more, nearly always falling short, and sometimes had the wrong sign.", "Doping only moves the Fermi level in the static crystal's bands, which is crude at 10²¹ per cm³. Phonon drag and polarons are left out, and whether the crystal can be so doped or so heated isn't calculated.", "The remaining notes are on the crystal's structure and ground state.", "The gap in r²SCAN is typically 20 to 30% too narrow, by our tests."], "caution": "Some of these results are doubtful; see the notes after them.", "structure": {"cell": {"a": 4.776, "c": 9.473}, "sites": [["Zr", "4e", 0, 0, 0.3327], ["Ti", "2a", 0, 0, 0], ["O", "4f", 0.2951, 0.2951, 0], ["O", "8j", 0.3099, 0.3099, 0.3425]], "relaxed_in": "r²SCAN", "starting_structure": "a calculated one from the Alexandria database"}, "values": {"net_doping_per_cm3": [1e+18, 1e+19, 1e+20, 1e+21], "seebeck_coefficient_microvolt_per_K": {"300 K": [584, 386, 197, 57], "600 K": [672, 474, 279, 108], "900 K": [724, 526, 330, 149]}, "seebeck_coefficient_with_scattering_by_density_of_states_microvolt_per_K": {"300 K": [541, 344, 159, 33], "600 K": [626, 428, 234, 68], "900 K": [672, 474, 278, 96]}, "seebeck_coefficient_by_axis_microvolt_per_K": {"a": {"300 K": [583, 385, 196, 57], "600 K": [671, 473, 277, 108], "900 K": [724, 526, 330, 150]}, "c": {"300 K": [null, null, 199, null], "600 K": [675, 477, 282, 108], "900 K": [724, 526, 329, 145]}}, "conductivity_over_relaxation_time_1e18_per_ohm_m_s": {"300 K": [0.014, 0.14, 1.4, 14], "600 K": [0.014, 0.14, 1.4, 13], "900 K": [0.013, 0.13, 1.3, 12]}, "conductivity_over_relaxation_time_by_axis_1e18_per_ohm_m_s": {"a": {"300 K": [0.015, 0.15, 1.5, 14], "600 K": [0.014, 0.14, 1.4, 13], "900 K": [0.014, 0.14, 1.3, 13]}, "c": {"300 K": [null, null, 1.3, 13], "600 K": [0.013, 0.13, 1.3, 12], "900 K": [0.012, 0.12, 1.2, 11]}}, "fermi_level_below_the_valence_band_top_eV": {"300 K": [-0.11, -0.05, 0.02, 0.18], "600 K": [-0.28, -0.16, -0.03, 0.16], "900 K": [-0.46, -0.28, -0.1, 0.14]}, "conductivity_mass_in_electron_masses": {"300 K": [2.0, 2.0, 2.0, 2.1], "600 K": [2.1, 2.1, 2.1, 2.2], "900 K": [2.2, 2.2, 2.2, 2.3]}, "seebeck_mass_in_electron_masses": {"300 K": [2.0, 2.0, 2.0, 1.9], "600 K": [2.0, 2.0, 2.0, 2.0], "900 K": [2.0, 2.0, 2.0, 2.0]}, "highest_power_factor_over_relaxation_time_1e10_W_per_m_K2_s": {"300 K": 6.0, "600 K": 16, "900 K": 27}, "doping_at_that_power_factor_per_cm3": {"300 K": 3e+20, "600 K": 6e+20, "900 K": 1e+21}, "seebeck_coefficient_at_that_power_factor_microvolt_per_K": {"300 K": 131, "600 K": 142, "900 K": 149}, "gap_of_these_bands_eV": 2.99}, "ground_state": {"method": "r²SCAN", "program": "dft", "energy_above_hull_meV_per_atom": 66, "magnetic_order": "none"}, "notes_on_the_results": {"notes": ["The bands have a gap of 2.99 eV, against a gap of 2.99 eV without spin–orbit coupling.", "Within 0.3 eV of their top, the valence bands have maxima at Γ (one valley).", "The sums count the calculated bands' states within 1.2 eV of the band edges, with BoltzTraP2's limit on the Fermi function's argument (fd._FD_XMAX) set to 60. For the second set, our script finds the mean squared velocity at each energy in bins of 0.005 meV, on up to eight randomly shifted k-meshes.", "BoltzTraP2 interpolated the bands from 340 k-points that symmetry leaves distinct, and misses further points near the edges by about 1 meV. The crystal's lattice planes lie up to 9.5 Å apart, so each k-point near a band edge was put on a line of 12 across the zone, at right angles to those planes. As a check, the sums were repeated with lines of half as many, and with a Fourier series that is smoother from one line to the next, each time with other random shifts. That changes the given tables of Seebeck coefficients and conductivities by 5% or less, with a coefficient's size taken as at least 86 μV/K and at most 500. Any that it changes by over 5%, or doesn't give, is null, as is an axis's coefficient wherever its conductivity is. So is any mass or power factor that rests on one, or itself changes by over 10%, or whose best doping isn't settled.", "The highest power factor is sought among the dopings of 10¹⁷ to 10²¹ per cm³ that give the coefficient the carriers' own sign, and leave the Fermi level within 0.5 eV of the gap. At 900 K it is still rising at one of those limits."]}, "run_times": {"this_property": ["r²SCAN+SOC single point with band energies, 3 runs (18 atoms, 75 k-points): from 7 s (bands at 8 k-points) to 35 s (bands at 120 k-points) on 16 vCPUs, summing to 58 s.", "r²SCAN+SOC single point with band energies (18 atoms, 75 k-points, bands at 216 k-points): 63 s on 16 vCPUs (Intel Xeon).", "BoltzTraP2, band interpolation and Boltzmann transport, 3 runs (18 atoms, 16 bands): from 19 s to 33 s (both of those: 340 irreducible k-points) on 4 vCPUs (AMD EPYC), summing to 73 s.", "BoltzTraP2, band interpolation and search for valleys (18 atoms, 16 bands, 130 irreducible k-points): 3 s on 4 vCPUs (AMD EPYC).", "Together these used 37 vCPU-minutes."]}}